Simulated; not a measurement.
{"formula": "Ca2Fe(BO3)2", "space_group": "P-1", "property": "effective masses", "method": {"name": "r²SCAN+U without spin–orbit coupling or phonons, as the bare bands' conductivity masses, averaged over each edge's carriers at 300 K", "program": "The DFT code and BoltzTraP2 26.3.1"}, "notes": ["A carrier's mass is the harmonic mean over directions.", "The distance to the next band is the least at one k-point, among the states within 0.1 eV of the edge.", "The moments are held in their order, which a real crystal may have lost at 300 K. Another order, even of nearly the same energy, can halve or double a heavy mass.", "Values are capped at 50 mₑ. A heavier mass is only rough, and the interpolation's noise can make it far too light.", "These masses can depend strongly on the U, and with the same U two codes differed by a quarter in one of our tests. Real carriers in such a crystal may hop as small polarons, which are left out.", "The remaining notes are on the crystal's structure and ground state.", "In our tests on oxides, the gap in r²SCAN with a U missed measured ones by 0.5 eV on average, and was about as often too wide as too narrow.", "r²SCAN+U can choose the wrong magnetic order, or give one to a crystal that really has none."], "caution": "Some of these results are doubtful; see the notes after them.", "structure": {"cell": {"a": 5.062, "b": 5.061, "c": 6, "alpha": 64.49, "beta": 87.95, "gamma": 59.84}, "sites": [["Ca", "2i", 0.1943, 0.5261, 0.6873], ["Fe", "1a", 0, 0, 0], ["B", "2i", 0.4538, 0.2063, 0.2438], ["O", "2i", 0.2225, 0.0125, 0.6837], ["O", "2i", 0.2691, 0.1485, 0.1378], ["O", "2i", 0.3243, 0.5022, 0.2731]], "relaxed_in": "r²SCAN+U (U = 2.5 eV on Fe)", "starting_structure": "a calculated one from the Alexandria database"}, "values": {"electron_mass_mₑ": 15, "electron_masses_by_direction_mₑ": {"at 11° from a": 7.6, "at 9° from c": 18, "at 4° from the normal to the ac plane": "over 50"}, "electron_density_of_states_mass_mₑ": 9.0, "effective_density_of_conduction_states_at_300_K_per_cm3": 6.8e+20, "distance_to_the_next_conduction_band_of_its_spin_eV": 0.09, "hole_mass_mₑ": 19, "hole_masses_by_direction_mₑ": {"at 14° from c": 7.5, "at 17° from a": 46, "at 3° from the normal to the ac plane": "over 50"}, "hole_density_of_states_mass_mₑ": 15, "effective_density_of_valence_states_at_300_K_per_cm3": 1.4e+21, "distance_to_the_next_valence_band_of_its_spin_eV": 1.11}, "ground_state": {"method": "r²SCAN+U", "program": "dft", "energy_above_hull_meV_per_atom": 27, "magnetic_order": "antiferromagnetic"}, "notes_on_the_results": {"notes": ["Electrons: 7.58 mₑ at 11° from a, 18.1 at 9° from c and 67 at 4° from the normal to the ac plane, with a harmonic mean of 14.9. Their density-of-states mass, with all bands and valleys, is 8.99 mₑ. At the edge's own wavevector, the next band of its spin lies 0.09 eV higher. Among the states within 0.1 eV of the edge, that vertical distance is no smaller.", "Holes: 7.50 mₑ at 14° from c, 46.4 at 17° from a and 340 at 3° from the normal to the ac plane, with a harmonic mean of 19.0. Their density-of-states mass, with all bands and valleys, is 14.8 mₑ. At the edge's own wavevector, the next band of its spin lies 1.18 eV lower. Among the states within 0.1 eV of the edge, that vertical distance falls to about 1.11 eV.", "The magnetic cell is twice as large as the crystal's primitive cell. That folds the bands, so the next band can be the same one, brought from another wavevector.", "The remaining notes are on the crystal's structure and ground state.", "The lowest calculated mixture of competing phases rests on the fitted energy of Fe, with which that metal's compounds are usually off by 0.1 eV for each of its atoms, and seldom by over 0.3. Alloys and other metal-rich compounds of Fe are left out in r²SCAN+U, and one of them might lower the mixture."], "on_the_method": {"known_error": "We have no test on magnets or on bands as narrow as its electrons' and holes', whose masses depend strongly on the functional and the U, and whose real carriers often hop as small polarons."}}, "run_times": {"this_property": ["r²SCAN+U single point with band energies, 4 runs (22 atoms, 192 k-points, spin-polarised): from 41 s (bands at 114 k-points) to 71 s (bands at 320 k-points) on 16 vCPUs (AMD EPYC), summing to 4.0 min.", "BoltzTraP2, band interpolation and Boltzmann transport (22 atoms, 6 bands, 311 irreducible k-points): 3 s on 4 vCPUs (AMD EPYC).", "Together these used 64 vCPU-minutes."]}}